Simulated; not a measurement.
{"formula": "ScHfP2", "space_group": "R-3m", "property": "relaxed structure and formation energy", "method": {"name": "r²SCAN", "program": "dft", "known_error": "On compounds other than oxides and halides in our tests, it missed measured formation enthalpies by 0.06 eV per atom and volumes by 1.6% on average. Its competing phases and elements may have used any of our builds. Put on one zero, their energies agreed within 0.13 meV per atom in nine of ten, but about one magnetic run in fifty ended in another state."}, "notes": ["A learned potential took the relaxation's first steps, and DFT finished it. No distortion of lower symmetry was looked for, except any that an order of spins or orbitals brings, so the crystal may be unstable against one.", "The values with spin–orbit coupling rest on a further run, with no atom moved. All the others leave it out.", "The hull is built from a list of measured and predicted phases of these elements, in the same method. Most of those were relaxed by a learned potential and then loosely by DFT, which in a few left the potential's cell as it was.", "In our tests the cohesive energies of 22 transition metals missed by 0.4 eV per atom on average, and a compound carries its elements' errors in proportion.", "The states at the Fermi level are averaged over about 0.1 eV.", "The formation energy is relative to hcp Sc (ferromagnetic in r²SCAN, unlike the real metal; the moments lower that metal by about 40 meV per Sc atom), hcp Hf and black P (measured enthalpies usually start from red P or else from white P, which lies higher).", "Our list of phases has no other structure of this formula, so none was compared."], "values": {"formation_energy_eV_per_atom": -1.576, "energy_above_hull_meV_per_atom": 7, "cohesive_energy_eV_per_atom": 5.87, "band_gap_eV": 0.0, "states_at_fermi_level_per_eV_per_atom": 0.35, "unenhanced_sommerfeld_coefficient_mJ_per_K2_per_mol_of_atoms": 0.83, "density_g_per_cm3": 6.5, "volume_Å3_per_atom": 18.23, "magnetic_order": "none", "formation_energy_with_spin_orbit_eV_per_atom": -1.574, "band_gap_with_spin_orbit_eV": 0.0, "states_at_fermi_level_with_spin_orbit_per_eV_per_atom": 0.35, "dimensions_of_bonding": 3, "is_polar": false, "nearest_neighbours_Å": {"Hf–P": 2.62, "Sc–P": 2.64}, "neighbours": {"Sc": "6 P at 2.64 Å, 6 Sc at 3.72 Å and 6 Hf at 3.73 Å [ScP₆ octahedron]", "Hf": "6 P at 2.62 Å, 6 Hf at 3.72 Å and 6 Sc at 3.73 Å [HfP₆ octahedron]", "P": "3 Hf at 2.62 Å and 3 Sc at 2.64 Å"}, "lowest_mixture_of_other_formulas": [{"formula": "Sc2HfP3", "space_group": "C2/m", "share_of_atoms": 0.75, "formation_energy_eV_per_atom": -1.633, "structure_is_from": "Alexandria"}, {"formula": "HfP", "space_group": "P6_3/mmc", "share_of_atoms": 0.25, "formation_energy_eV_per_atom": -1.437, "structure_is_from": "the Materials Project"}], "energy_above_that_mixture_meV_per_atom": 7}, "structure": {"cell": {"a": 3.715, "c": 18.302}, "sites": [["Sc", "3a", 0, 0, 0], ["Hf", "3b", 0, 0, 0.5], ["P", "6c", 0, 0, 0.2491]], "relaxed_in": "r²SCAN", "before_relaxation": {"source": "a calculated one from the Alexandria database", "space_group": "R-3m", "cell": {"a": 3.712, "c": 18.355}, "sites": [["Sc", "3a", 0, 0, 0], ["Hf", "3b", 0, 0, 0.5], ["P", "6c", 0, 0, 0.2494]]}}, "notes_on_the_results": {"notes": ["Through its 6 P, Sc shares edges with 6 Sc and 6 Hf, and corners with 6 Hf. Through its 6 P, Hf shares edges with 6 Sc and 6 Hf, and corners with 6 Sc.", "The relaxed crystal is itself among the listed phases, one from Alexandria.", "No lower state came from starting with parallel spins."]}, "run_times": {"relaxation_and_ground_state": ["The learned potential PET-MAD, first guess at the structure, which DFT may not use (4 atoms): 10 s on 4 vCPUs (Intel Xeon).", "r²SCAN single point, 4 runs (4 atoms): from 5 s (108 k-points, spin-polarised) to 9 s (500 k-points, spin-polarised, light settings) on 4 vCPUs (AMD EPYC), summing to 25 s.", "r²SCAN relaxation (4 atoms, 500 k-points, 4 steps): 8 s on 4 vCPUs (AMD EPYC).", "r²SCAN relaxation (4 atoms, 2,916 k-points, 4 steps): 11 s on 16 vCPUs (AMD EPYC).", "r²SCAN single point with band energies (4 atoms, 784 k-points, bands at 300 k-points): 11 s on 4 vCPUs (AMD EPYC).", "r²SCAN single point with density of states (4 atoms, 2,048 k-points): 16 s on 4 vCPUs (AMD EPYC).", "r²SCAN+SOC single point with density of states (4 atoms, 2,048 k-points): 15 s on 16 vCPUs (AMD EPYC).", "Together these used 12 vCPU-minutes."]}}